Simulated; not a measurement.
{"step": "Ta(N(CH3)2)(NH2)* + H* → Ta(NH2)* + HN(CH3)2*", "face": "ε-TaN(10-11)", "about": "Part of a network of reactions for the thermal atomic layer deposition of TaN on itself. The slab was cut from the crystal at rev-vdW-DF2's lattice (a = 5.210, c = 2.913 Å), and is 9.2 Å thick, with its lowest 58% of atoms held and N outermost. In rev-vdW-DF2 it had the lowest surface energy of 12 endings with the film's own formula, of 4 low-index faces that aren't polar, each in its smallest cell. In rev-vdW-DF2's tests of this slab with Cl, CO and an adatom, a finer k-mesh than the energies' moved an energy of adsorption by up to 0.02 eV (0.7%), a wider cell (where the site was the same) by 0.006 eV (0.3%), and more held layers by 0.03 eV (1.1%), where the percentages are of those energies' mean size. Vibrations are taken on a rigid slab, so by the reduced mass the stretch of a bond to one of its N, other than H's, can be a quarter or more too low. The film is taken to be this form of the crystal, though it may grow in another, or be amorphous.", "method": "Plane-wave PAW DFT in our DFT code. rev-vdW-DF2 made the structures and vibrations, from starts that learned potentials proposed, and r²SCAN+rVV10, optB88-vdW and RPBE are single points on those structures. optB88-vdW is close kin to rev-vdW-DF2, so their agreement shows little, and RPBE has no dispersion, so it binds large fragments too weakly. A star marks what is adsorbed. Each fragment is alone in its cell on a clean face, where a film that grows is crowded and rough. Energies are electronic, with no zero-point energy unless they say so. The slab is Ta48N48, with its lowest 56 atoms held, in a cell of 1.12 nm² by 27.5 Å, with a dipole correction. Its k-mesh is 2×2 shifted for structures and 3×3 shifted for energies, which are extrapolated from a Gaussian smearing of 0.2 eV. Each energy had a search for lower electronic states. rev-vdW-DF2's also tested for a magnet, and the other methods have spin only where it found one. Wavenumbers are with the slab held still, so by the reduced mass the stretch of a bond to one of its atoms is too low, by up to about half where that atom is much the lighter. Reactants and products are each at their lowest found, and apart, from runs that aren't among those timed here. Atoms count as bonded within 1.22 times the sum of their covalent radii plus 0.1 Å, and hollows of different stacking aren't told apart.", "search": "The learned potential PET-MAD began 18 scans and 40 guesses with the bonds half made, and refined the lowest, which it also tried at 24 other places. Another learned potential climbed from 32 copies of the lowest tops. DFT tried 3 of the lowest paths, and a lower one may exist. Moves between sites and conformers are taken to be faster than the step. One calculator jumped between all these structures, which is the likely cause of any warning on its trajectory's energy.", "known_errors": ["Against 15 barriers of small molecules on Ru, Rh, Ir and NiAl, derived from measurements (three are those of functionals that match molecular beams, one of them RPBE), the mean absolute error was 0.41 eV (46% of the mean size) in rev-vdW-DF2, 0.50 (55%) in r²SCAN+rVV10, 0.35 (39%) in optB88-vdW and 0.16 (18%) in RPBE. On average rev-vdW-DF2 put the 7 from the gas 0.56 eV (77%) too low, the 5 splittings on the surface 0.29 eV (31%) too low and the 3 recombinations 0.28 eV (22%) too high. In rev-vdW-DF2, 29 differences between them of over 0.2 eV (0.87 on average) were 58% off, and 86% had the right sign. So rev-vdW-DF2 missed our pass mark (0.2 eV and 25%, with differences under 50% off and 85% right in sign). RPBE met it. Trends between faces are barely tested. No measured case had a halogen, a precursor or a large ligand, or was on Mo or a silicide.", "In all 26 whole reactions that were checked against tabulated enthalpies (of metal halides, carbonyls and RuO₄), all four methods put the way from the gaseous precursor to the film too far uphill, by a mean 1.6 to 1.9 eV a molecule (47% to 57% of the mean size). Their spread doesn't show this error, and how it's shared among the steps is unknown.", "A random 162 steps were searched again on PET-MAD alone, about three times as hard and from another seed. In rev-vdW-DF2 its top was over 0.1 eV lower (about 14% of a typical barrier) in 24, and that much higher in 11. Only 10 of the lower ones were converged saddles that lead to the products, and those were at most 0.5 eV lower.", "As a test of the program alone, VASP made r²SCAN+rVV10 single points on the same structures for 1099 steps of smaller fragments without spin. Its barriers differed from our DFT code's by a mean 0.004 eV (0.6% of their mean size), and by at most 0.03."], "outcome": "The top is a saddle that was converged on DFT's forces, with a negative curvature along its mode. DFT relaxations from its two sides gave the structures before and after it. Those could stop at 0.05 eV/Å, so either may be a shelf and no true minimum.", "top_above_the_reactants_eV": {"rev-vdW-DF2": 2.3, "r²SCAN+rVV10": 2.43, "optB88-vdW": 2.31, "RPBE": 2.25, "range": "0.18 eV, 8% of their mean size (0.13 eV without RPBE)"}, "reaction_energy_eV": {"rev-vdW-DF2": 1.04, "r²SCAN+rVV10": 1.07, "optB88-vdW": 1.09, "RPBE": 0.87, "range": "0.22 eV, 22% of their mean size (0.05 eV without RPBE)", "signs": "agree"}, "rates": {"about": "By transition-state theory, at kT/h over the highest in free energy of the top and the two sides, with no tunnelling, diffusion or count of equivalent paths. Where two fragments meet, a constant is per site, and is to be multiplied by both coverages. The adsorbate's atoms vibrate harmonically on a rigid slab, with imaginary modes and those under 50 cm⁻¹ raised to that, which understates the entropy of what is loosely bound.", "°C": [200, 300, 400], "forward": {"rev-vdW-DF2_zero_point_change_to_the_top_eV": -0.02, "rev-vdW-DF2_prefactor_over_the_top_at_300_°C_per_s": "1.1e+13", "log10_rate_constant_per_s": {"rev-vdW-DF2": [-11.3, -7.0, -4.0], "r²SCAN+rVV10": [-12.7, -8.2, -5.0], "optB88-vdW": [-11.4, -7.1, -4.0], "RPBE": [-10.8, -6.6, -3.6], "range": [1.9, 1.6, 1.4], "range_without_RPBE": [1.4, 1.2, 1.0]}}, "backward": {"rev-vdW-DF2_zero_point_change_to_the_top_eV": -0.19, "rev-vdW-DF2_prefactor_over_the_top_at_300_°C_per_s": "1.8e+12", "log10_rate_constant_per_s": {"rev-vdW-DF2": [0.8, 2.9, 4.3], "r²SCAN+rVV10": [-0.2, 2.0, 3.6], "optB88-vdW": [1.2, 3.2, 4.6], "RPBE": [-0.5, 1.8, 3.4], "range": [1.7, 1.4, 1.2], "range_without_RPBE": [1.4, 1.2, 1.0]}}}, "in_rev-vdW-DF2": {"apart": {"Ta(N(CH3)2)(NH2)*": "Ta to 1 N and 4 Ta; N to 1 Ta (×2)", "H*": "H to 2 Ta", "Ta(NH2)*": "Ta to 2 N and 4 Ta; N to 1 Ta", "HN(CH3)2*": "N to 1 Ta"}, "along_the_path": {"before": {"eV_against_the_top_on_the_structures_mesh": -1.59, "parting_Ta1–N6_Å": 2.18, "forming_N6–H14_Å": 2.62, "bonded": "Ta to 1 N and 4 Ta; N to 1 Ta (×2)"}, "top": {"eV_against_the_top_on_the_structures_mesh": 0.0, "parting_Ta1–N6_Å": 2.55, "forming_N6–H14_Å": 1.31, "bonded": "Ta to 1 N and 4 Ta; N to 1 Ta (×2)"}, "after": {"eV_against_the_top_on_the_structures_mesh": -0.39, "parting_Ta1–N6_Å": 3.38, "forming_N6–H14_Å": 1.03, "bonded": "Ta to 1 N and 4 Ta; N to 1 Ta (×2)"}}, "at_the_top": {"bonds_to_the_slab_Å": {"Ta1–N(s)": [2.19], "Ta1–Ta(s)": [2.69, 2.92, 2.94, 3.11], "N6–Ta(s)": [2.25], "N11–Ta(s)": [2.22]}, "own_bonds_Å": {"Ta1–N6": 2.55, "C2–N6": 1.5, "N6–C7": 1.48, "Ta1–N11": 2.13, "Ta1–H14": 1.89, "N6–H14": 1.31}, "bader_charge_e": -0.13, "bader_charges_e": {"Ta1": 0.84, "C2": 0.27, "N6": -1.03, "C7": 0.29, "N11": -1.32}, "work_function_eV": {"clean": 4.28, "with_it": 3.42}, "d_band_centre_of_the_bonded_atoms_when_clean_eV": 0.9, "largest_move_of_a_slab_atom_Å": 0.25, "wavenumbers_cm-1": "1060i 78 91 105 143 149 169 176 197 247 255 276 365 415 469 498 573 687 732 846 877 994 1080 1105 1125 1190 1376 1399 1409 1421 1426 1439 1465 1668 2889 2909 2997 3001 3034 3046 3284 3368", "structure_Å": "Ta1 0.00 0.00 1.11; C2 0.24 -3.38 2.45; H3 1.27 -3.29 2.11; H4 0.19 -3.18 3.54; H5 -0.12 -4.39 2.23; N6 -0.62 -2.40 1.72; C7 -2.00 -2.45 2.27; H8 -2.39 -3.47 2.19; H9 -2.66 -1.79 1.70; H10 -1.99 -2.14 3.33; N11 -0.36 2.03 1.64; H12 0.31 2.50 2.27; H13 -1.31 2.20 1.99; H14 -0.12 -1.39 2.39; Ta(s) 1.18 0.15 -1.31; Ta(s) -2.24 0.07 -0.78; Ta(s) -0.19 -2.44 -0.48; Ta(s) -0.11 2.67 -0.47; N(s) 1.47 -1.35 0.19"}}, "run_times": ["a search for a fragment's poses with the learned potential PET-MAD (109 atoms): 895 s on 16 vCPUs (AMD EPYC).", "a search for a step's saddles with the learned potential PET-MAD (110 atoms): 2,302 s on 16 vCPUs (AMD EPYC).", "rev-vdW-DF2 search for a saddle and its ends in our DFT code, with the learned potential PET-MAD choosing the steps, 2 runs (110 atoms): 772 to 4,469 s each on 16 vCPUs (AMD EPYC, Intel Xeon).", "rev-vdW-DF2 relaxation of a slab in our DFT code (96 atoms): 72 s on 16 vCPUs (AMD EPYC).", "rev-vdW-DF2 single point on a slab in our DFT code, with a search for lower electronic states, 3 runs (96 to 110 atoms): 88 to 1,346 s each on 16 vCPUs (AMD EPYC, Intel Xeon).", "r²SCAN+rVV10 single point on a slab in our DFT code, with a search for lower electronic states, 2 runs (96 to 110 atoms): 280 to 330 s each on 16 vCPUs (AMD EPYC).", "optB88-vdW single point on a slab in our DFT code, with a search for lower electronic states, 2 runs (96 to 110 atoms): 127 to 158 s each on 16 vCPUs (Intel Xeon).", "RPBE single point on a slab in our DFT code, with a search for lower electronic states, 2 runs (96 to 110 atoms): 88 to 103 s each on 16 vCPUs (AMD EPYC, Intel Xeon).", "searches for saddles and their ends with a learned potential, and not DFT (110 atoms): 16 s on one shared H100.", "rev-vdW-DF2 force constants of an adsorbate by finite differences in our DFT code, 3 runs (110 atoms): 779 to 2,674 s each on 16 vCPUs (AMD EPYC, Intel Xeon)."]}